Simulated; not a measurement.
{"formula": "Sc4Cr2Al3C3", "space_group": "C2/c", "property": "orbital make-up of the electronic states", "method": {"name": "r²SCAN, with Löwdin's projections of the states", "program": "our DFT code", "known_error": "In our tests on 61 crystals, our DFT code and VASP agreed within 0.05 eV on a centre and 1 point on a share nine times in ten, but another choice of orbitals often changes a share by 10 to 60% of itself, and typically moves a centre by 0.1 eV, or by 0.3 for an early metal's d and 0.7 for a metal's p."}, "notes": ["Our DFT code projects the states on free atoms' orbitals, made orthogonal by Löwdin's method, and our own script averages over energy, so counts and shares are approximate.", "A shell's centre is the mean energy of the middle 80% of its filled states, over all its element's atoms, and its marks are the means around their 10% and 90% points. Its count includes its share of the bonds, so a formally empty shell has one too.", "Energies are from the Fermi level, and states are counted down to −17 eV. A shell may have gaps between its marks, so its centre is a mean and needn't be a level. Weight in a distant band can pull a mark far out, and the centre too.", "Densities of states are of both spins, and are converged to about 5%, except beside narrow peaks and in dips. Those at the Fermi level are averaged over about 0.1 eV, so beside a steep edge they take in its tail.", "The rest of the states lies in shells that aren't named, such as most elements' outer s, or in no orbital, as between the atoms. Most metals' empty p shells aren't projected on, so their neighbours' counts and shares take in part of that weight.", "The d shell of Sc is wide enough to take in part of the neighbours' states, so its weight in the filled states and at the Fermi level can be too high.", "The remaining notes are on the crystal's structure and ground state.", "r²SCAN puts the magnetic metals Cr, Fe and Co too low in energy beside many of their compounds, so one that has been made can seem unstable, most of all where that element is among its competing phases.", "r²SCAN can give a metal moments that are too large, or that the real one lacks, and can choose the wrong order."], "structure": {"cell": {"a": 9.437, "b": 5.5, "c": 14.023, "beta": 103.43}, "sites": [["Sc", "8f", 0.1141, 0.0728, 0.0927], ["Sc", "8f", 0.2136, 0.0904, 0.4073], ["Cr", "8f", 0.0635, 0.4112, 0.9285], ["Al", "4e", 0, 0.8581, 0.25], ["Al", "8f", 0.1398, 0.444, 0.2477], ["C", "4c", 0.25, 0.25, 0], ["C", "8f", 0.0761, 0.2715, 0.4999]], "relaxed_in": "r²SCAN", "starting_structure": "a calculated one from the Open Quantum Materials Database"}, "values": {"filled_shells": {"Sc 3d": {"electrons_per_atom": 1.9, "centre_eV": -2.28, "lower_mark_eV": null, "upper_mark_eV": -0.4}, "Cr 3d": {"electrons_per_atom": 5.0, "centre_eV": -2.26, "lower_mark_eV": -5.2, "upper_mark_eV": -0.5}, "Al 3p": {"electrons_per_atom": 2.3, "centre_eV": -2.6, "lower_mark_eV": null, "upper_mark_eV": -0.6}, "C 2p": {"electrons_per_atom": 3.3, "centre_eV": -3.15, "lower_mark_eV": -4.5, "upper_mark_eV": -1.5}}, "states_at_the_fermi_level_per_eV_per_atom": 0.35, "mean_states_per_eV_per_atom_in_ranges_from_the_fermi_level": {"−1.5 to 0 eV": 0.6, "−0.3 to 0 eV": 0.41, "0 to 0.3 eV": 0.34, "0 to 1.5 eV": 0.51}, "shares_at_the_fermi_level_percent": {"Sc 3d": 35, "Cr 3d": 33, "Al 3p": 17, "C 2p": 7, "the rest": 8}, "states_at_the_fermi_level_per_eV_per_atom_of_its_element": {"Sc 3d": 0.37, "Cr 3d": 0.7, "Al 3p": 0.23, "C 2p": 0.1}}, "ground_state": {"method": "r²SCAN", "program": "our DFT code", "energy_above_hull_meV_per_atom": 126, "magnetic_order": "antiferromagnetic"}, "notes_on_the_results": {"notes": ["Part of Sc 3d lies far down, among the s bands, which pull its lower mark down to −7.0 eV, so that isn't given as a value.", "Part of Al 3p lies far down, among the s bands, which pull its lower mark down to −6.3 eV, so that isn't given as a value.", "Within 1.5 eV of the Fermi level the density of states, per eV and atom and averaged over about 0.1 eV, is highest (0.87) at −1.05 eV. It stays above half of that from −1.43 to −0.12 eV. Within 1.5 eV of the Fermi level it is lowest (0.31) at +0.25 eV."]}, "run_times": {"this_property": ["Our DFT code, r²SCAN single point with density of states (48 atoms, 84 k-points, 420-point k-mesh for the density of states, spin-polarised): 10 min on 16 vCPUs (Intel Xeon)."]}}